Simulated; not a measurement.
{"film": "amorphous In–Ga–Zn oxide (In:Ga:Zn = 1:3:2)", "defect": "an oxygen vacancy", "method": "Plane-wave PAW DFT in VASP 6.6.1, with the potentials In_d, Ga_d_GW, Zn, O and H, at 450 eV, in a periodic amorphous cell of about 72 metal atoms, made self-consistent at the one k-point (¼, ¼, ¼). Each run begins with a rough one in PBEsol, which in a charged cell gives a BRMIX warning, as it starts from neutral atoms. Every run is a single point at a structure that r²SCAN relaxed in our DFT code, in a cell that a learned potential had quenched. A defect's structure is a minimum from a search about one site. It needn't be the lowest there, nor its charge the stable one. The cell has one defect for about 100 O, and a uniform background cancels any charge. Its O are matched to the perfect film's by the least movement, which also names any vacant site, and a distance from the defect is from the nearest of that site and its H. r²SCAN and LAK are meta-GGAs, and HSE06 is a screened hybrid. A shift is a core electron's binding energy, as XPS sees it, less its element's mean in the perfect cell. An initial-state shift has no hole, and is that of the depth of r²SCAN's 1s level, for the metals too. A shift with the hole comes from the cost in total energy of taking an electron from one atom's O 1s, In 3d, Ga 2p or Zn 2p shell and out of the cell, while the valence electrons relax, without spin, and the atoms and the other core electrons are held. That cost less the 1s level's depth is set against its mean over eight O, or two atoms of that metal, drawn at random from the perfect cell, and the difference is added to the initial-state shift. A defect's cell is aligned with the perfect one on the levels of the half of the atoms that lie furthest from the defect. The atoms described are any hydroxyl's O, the nearest metal to any H on metal and, where electrons are trapped, the nearby metal or pair of metals whose spheres gain most s electrons in r²SCAN. Beside an H, those must also match the metals that hold the electrons in our DFT code. If that leaves no O or no metal, the most changed one is added, which is that within 4 Å whose 1s level the defect moves most, up or down. In, Ga and Zn count as bonded to O within 2.65, 2.35 and 2.5 Å, and to H within 2.45, 2.2 and 2.25, and H to O within 1.3.", "film's_making": "The film is modelled by 8 cubic, periodic and stoichiometric cells of 168 atoms, with no surface and no hydrogen of their own. A learned potential cooled each from a melt, at 10 K/ps from 1,900 to 700 K, at no pressure. r²SCAN relaxed the cells to zero pressure, though a cube keeps a shear stress of about 1 GPa, and aged them: it put a vacancy (neutral, and +2) or a proton at each O, or a hydride beside each metal atom, relaxed, undid that and relaxed again, and kept any form that was over 0.04 eV lower with no O–O or metal–metal bond. A wider search can still find lower ones. A sputtered or ALD film isn't made so, and its structure may differ.", "known_errors": "An initial-state shift can have the wrong sign beside a defect: in our first 450 or so defects, r²SCAN's hole added 0.4 to 1.0 eV at a hydroxyl, and took 0.3 to 1.0 eV from a metal with trapped electrons, 0.2 ± 0.1 from a hydride's metal and 0.1 ± 0.2 from an O beside a vacancy. Beside a charged defect that was alone, with no free carriers, the shifts would be roughly 0.2 eV higher for each positive charge and lower for each negative one, which can be 100% of them, and that isn't added. The few drawn atoms leave the zero of the shifts with a hole unsure by about 0.04 eV, or 8% of a shift of 0.5 eV. In five defects' cells, a cutoff of 600 eV or four k-points moved r²SCAN's shifts by at most 0.01 eV, or 2% of their mean size. Between gases, such shifts were within about 5% of those of PySCF with all electrons, though each metal had only two or three gases. No larger cell was tried, and no second code has repeated a film.", "lab_check": "Against hydroxyls' measured O 1s shifts in eight crystalline hydroxides and oxyhydroxides, r²SCAN's were 14% (0.16 eV) off on average, mostly too small, which passes our bar of 25%. LAK's and HSE06's were 12% off. In amorphous InGaZnO₄, ZnGa₂O₄ and ZnAl₂O₄, seven separations of O 1s from a metal's line, less the same in that metal's own oxide, were 92% (0.23 eV) off in r²SCAN, which misses that bar, though the sources themselves scatter by 0.1 to 0.3 eV. The shifts of metal–metal bonds in GaSe and InSe had the right sign and were 33% too small, but are too few for a test. No shift at a vacancy or a hydride was checked.", "series": "XPS shifts: oxygen vacancies in amorphous In–Ga–Zn oxide (In:Ga:Zn = 1:3:2)", "cell": {"name": "cell 3, site 156", "atoms_with_no_defect": "In12 Ga36 Zn24 O96", "side_Å": 12.78, "film's_density_g/cm³": 5.48}, "charge": "+2", "metals_about_the_vacant_site_in_the_perfect_film": "Ga3", "atoms_within_4_Å_of_the_defect_or_described_below,_by_their_numbers_in_this_cell,_xyz_in_Å": "the vacant site: 0.00 0.00 0.00; Ga 35: -1.02 -1.28 1.65; O 109: 0.40 -0.38 2.28; O 159: -0.17 -2.50 0.49; Ga 13: 1.65 0.90 1.83; O 73: 0.86 1.58 -2.14; Ga 16: -0.91 1.82 -1.96; Ga 32: 2.31 0.72 -1.50; O 132: -2.55 -0.35 1.31; O 155: 2.64 1.20 0.27; Zn 53: 1.58 -2.40 -0.57; O 156: -1.82 2.31 -0.48; O 120: 2.29 -1.05 -1.63; O 157: 0.56 2.40 1.98; Zn 55: -1.25 2.65 1.29; O 166: -1.72 0.50 -2.94; Ga 47: -1.11 -3.38 -0.88; O 145: -2.60 -2.43 -1.19; Zn 67: -3.57 -1.17 -0.12; O 101: 0.34 -3.30 -2.03", "atoms": [{"line": "O 1s of atom 132", "is": "the most changed O within 4 Å", "neighbours_(and_how_many_O_each_metal_has)": "Ga at 1.82 Å (4 O), Zn at 1.94 Å (4 O), Zn at 1.98 Å (4 O)", "from_the_defect_Å": 2.89, "in_the_perfect_film": "Ga at 1.85 Å (5 O), Zn at 1.92 Å (4 O), Zn at 1.94 Å (4 O)", "moved_from_there_Å": 0.13, "initial-state_shift_in_r²SCAN_eV": 0.08, "of_which_the_change_from_the_perfect_film_eV": 0.28, "shift_with_the_hole_eV": {"r²SCAN": 0.14, "LAK": 0.15, "HSE06": 0.14}}, {"line": "Ga 2p of atom 13", "is": "the most changed metal within 4 Å", "neighbours": "O at 1.85, 1.86, 1.87 and 1.91 Å; nearest metal Zn at 2.88 Å", "from_the_defect_Å": 2.62, "in_the_perfect_film": "O at 1.83, 1.84, 1.86 and 1.88 Å; nearest metal Ga at 2.83 Å", "moved_from_there_Å": 0.83, "initial-state_shift_in_r²SCAN_eV": 0.41, "of_which_the_change_from_the_perfect_film_eV": 0.33, "shift_with_the_hole_eV": {"r²SCAN": 0.42, "LAK": 0.39, "HSE06": 0.46}}], "other_atoms_within_4_Å": {"columns": "the atom (and its neighbours), its distance from the defect in Å, its initial-state shift in r²SCAN, and the change in that from the perfect film, in eV", "rows": ["Ga 35 (4 O, was 5 O) 2.32 -0.10 0.16", "O 109 (Ga2Zn) 2.34 -0.05 0.17", "O 159 (Ga3Zn) 2.55 0.39 0.22", "O 73 (Ga2Zn) 2.80 -0.17 0.09", "Ga 16 (4 O) 2.83 -0.07 0.31", "Ga 32 (4 O) 2.85 -0.43 -0.04", "O 155 (Ga3) 2.91 0.30 -0.06", "Zn 53 (4 O) 2.93 0.09 0.13", "O 156 (InGaZn) 2.98 0.12 0.23", "O 120 (GaZn2) 3.01 -0.65 0.07", "O 157 (Ga2Zn) 3.16 0.09 0.09", "Zn 55 (4 O, was 3 O) 3.20 0.57 -0.02", "O 166 (Ga2Zn) 3.45 0.01 -0.01", "Ga 47 (4 O) 3.67 0.30 0.19", "O 145 (InGaZn) 3.75 -0.02 0.13", "Zn 67 (4 O) 3.75 -0.17 0.03", "O 101 (InGa2Zn, was Ga2Zn) 3.89 0.50 0.21"]}, "initial-state_shifts_in_r²SCAN_of_the_cell's_95_O": {"mean_change_from_the_perfect_film_of_the_11_within_4_Å_eV": 0.13, "greatest_eV": {"here": 0.95, "at_the_same_sites_in_the_perfect_film": 0.83}, "number_over_+0.8_eV": {"here": 2, "at_the_same_sites_in_the_perfect_film": 1}}, "rough_addition_to_the_shifts_beside_the_defect_if_it_were_alone,_with_no_background_or_free_carriers,_as_a_point_charge_in_the_film's_calculated_static_permittivity_eV": 0.46, "mean_seconds_for_one_hole_on_16_vCPUs,_with_the_last_two_starting_from_r²SCAN's_orbitals": {"the start in PBEsol": 226, "r²SCAN": 423, "LAK": 402, "HSE06": 2716}, "run_times": ["r²SCAN ground state, with core levels and field gradients, in VASP, 2 runs (167 to 168 atoms): 692 to 757 s each on 16 vCPUs (AMD EPYC).", "single points with a core hole in r²SCAN, then LAK, then HSE06, in VASP, 2 runs (167 atoms): 3,505 to 4,033 s each on 16 vCPUs (Intel Xeon).", "LAK ground state, with core levels and field gradients, in VASP (167 atoms): 1,071 s on 16 vCPUs (AMD EPYC).", "HSE06 ground state, with core levels and field gradients, in VASP (167 atoms): 4,040 s on 16 vCPUs (AMD EPYC)."]}